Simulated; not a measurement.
{"formula": "W2FePt", "space_group": "I4/mmm", "property": "relaxed structure and formation energy", "method": {"name": "r²SCAN", "program": "our DFT code", "known_error": "On magnetic metals in our tests, it missed measured formation enthalpies by 0.08 eV per atom and volumes by 2% on average. Its competing phases and elements may have used any of our builds. Put on one zero, their energies agreed within 0.13 meV per atom in nine of ten, but about one magnetic run in fifty ended in another state."}, "notes": ["A learned potential took the relaxation's first steps, and DFT finished it. No distortion of lower symmetry was looked for, except any that an order of spins or orbitals brings, so the crystal may be unstable against one.", "The values with spin–orbit coupling rest on a further run, with no atom moved and the spins started along c. All the others leave it out. In our tests on six compounds, our DFT code and VASP differed by 0.01 eV per atom on average in the coupling's effect on the formation energy.", "The hull is built from a list of measured and predicted phases of these elements, in the same method. Most of those were relaxed by a learned potential and then loosely by DFT, which in a few left the potential's cell as it was.", "In our tests the cohesive energies of 22 transition metals missed by 0.4 eV per atom on average, and a compound carries its elements' errors in proportion.", "The states at the Fermi level are averaged over about 0.1 eV.", "The formation energy is relative to bcc W, ferromagnetic bcc Fe and fcc Pt.", "Our list of phases has no other structure of this formula, so none was compared.", "r²SCAN puts the magnetic metals Cr, Fe and Co too low in energy beside many of their compounds, so one that has been made can seem unstable, most of all where that element is among its competing phases. In our tests, the formation energies of CoSb, Co₂P, Zr₂Co, HfCo₂, FeGe, FeSi and Cr₃Si lay about 0.1 to 0.2 eV per atom above measured ones, but those of Pt's alloys with Cr or Fe (CrPt₃, FePt, FePt₃ and Fe₃Pt) lay about as far below.", "r²SCAN can give a metal moments that are too large, or that the real one lacks, and can choose the wrong order."], "values": {"formation_energy_eV_per_atom": -0.001, "energy_above_hull_meV_per_atom": 169, "cohesive_energy_eV_per_atom": 6.57, "band_gap_eV": 0.0, "states_at_fermi_level_per_eV_per_atom": 0.44, "unenhanced_sommerfeld_coefficient_mJ_per_K2_per_mol_of_atoms": 1.04, "density_g_per_cm3": 17.61, "volume_Å3_per_atom": 14.58, "magnetic_order": "antiferromagnetic", "kind_of_order_is_decided_in_this_method": true, "net_moment_μB_per_formula_unit": 0.0, "formation_energy_with_spin_orbit_eV_per_atom": 0.011, "band_gap_with_spin_orbit_eV": 0.0, "states_at_fermi_level_with_spin_orbit_per_eV_per_atom": 0.44, "dimensions_of_bonding": 3, "is_polar": false, "nearest_neighbours_Å": {"Fe–Pt": 2.67, "W–W": 2.67}, "neighbours": {"W": "4 W at 2.67 Å, 4 Fe at 2.79 Å and 4 Pt at 2.79 Å [cuboctahedron]", "Fe": "4 Pt at 2.67 Å and 8 W at 2.79 Å [cuboctahedron]", "Pt": "4 Fe at 2.67 Å and 8 W at 2.79 Å [cuboctahedron]"}, "shortest_distances_of_other_pairs_Å": {"Fe–Fe": 3.77, "Pt–Pt": 3.77}, "lowest_mixture_of_other_formulas": [{"formula": "FePt", "space_group": "P4/mmm", "share_of_atoms": 0.5, "formation_energy_eV_per_atom": -0.341, "structure_is_from": "the Materials Project"}, {"formula": "W", "share_of_atoms": 0.5}], "energy_above_that_mixture_meV_per_atom": 169}, "structure": {"cell": {"a": 3.77, "c": 8.207}, "sites": [["W", "4d", 0, 0.5, 0.25], ["Fe", "2a", 0, 0, 0], ["Pt", "2b", 0, 0, 0.5]], "relaxed_in": "r²SCAN", "before_relaxation": {"source": "a calculated one from the Alexandria database", "space_group": "I4/mmm", "cell": {"a": 3.852, "c": 7.806}, "sites": [["W", "4d", 0, 0.5, 0.25], ["Fe", "2a", 0, 0, 0], ["Pt", "2b", 0, 0, 0.5]]}}, "run_times": {"relaxation_and_ground_state": ["The learned potential PET-OMat, first guess at the structure, which DFT may not use (4 atoms): 9 s on 4 vCPUs (AMD EPYC).", "Our DFT code, r²SCAN single point, 10 runs: from 5 s (4 atoms, 600 k-points, light settings) to 35 s (8 atoms, 726 k-points, spin-polarised) on 4 vCPUs (Intel Xeon), summing to 2.4 min.", "Our DFT code, r²SCAN single point (8 atoms, 300 k-points, spin-polarised, light settings): 9 s on 16 vCPUs (Intel Xeon).", "Our DFT code, r²SCAN relaxation, 2 runs (4 atoms): 10 s (600 k-points, 6 steps) and 18 s (800 k-points, spin-polarised, 5 steps) on 4 vCPUs (Intel Xeon).", "Our DFT code, r²SCAN relaxation, 3 runs (spin-polarised): from 7 s (8 atoms, 300 k-points, 5 steps) to 38 s (4 atoms, 3,888 k-points, 4 steps) on 16 vCPUs (Intel Xeon), summing to 57 s.", "Our DFT code, r²SCAN single point with band energies (8 atoms, 726 k-points, bands at 198 k-points, spin-polarised): 18 s on 16 vCPUs (Intel Xeon).", "Our DFT code, r²SCAN single point with density of states (8 atoms, 216 k-points, 1,728-point k-mesh for the density of states, spin-polarised): 14 s on 16 vCPUs (Intel Xeon).", "Our DFT code, r²SCAN+SOC single point with density of states (8 atoms, 216 k-points, 1,728-point k-mesh for the density of states): 51 s on 16 vCPUs (Intel Xeon).", "Together these used 52 vCPU-minutes."]}}